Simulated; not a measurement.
{"title": "First ligand exchange, on hydroxylated monoclinic HfO₂(-111), with 2.3 terminal OH, 2.3 bridging OH and 2.3 H₂O per nm²: Zr(NMe₂)₄ binds at O–H and loses NMe₂ as HNMe₂", "sort": "first ligand exchange", "process": "Steps of this sort occur in a precursor's half-cycle of atomic layer deposition. These molecules and this surface are one of many combinations that were calculated for comparison, and need not be a working process.", "equation": "O–H* + Zr(NMe₂)₄ → O–Zr(NMe₂)₃* + HNMe₂", "notation": "A star marks what is bound to the surface. NMe₂ is dimethylamido.", "surface": "hydroxylated monoclinic HfO₂(-111), with 2.3 terminal OH, 2.3 bridging OH and 2.3 H₂O per nm²", "molecules": ["Zr(NMe₂)₄, tetrakis(dimethylamido)zirconium (TDMAZ)", "HNMe₂, dimethylamine"], "series": [{"series": "on several surfaces: Zr(NMe₂)₄ binds at X–H and loses NMe₂ as HNMe₂", "what_changes": "the surface", "here": "hydroxylated monoclinic HfO₂(-111), with 2.3 terminal OH, 2.3 bridging OH and 2.3 H₂O per nm²"}, {"series": "on hydroxylated monoclinic HfO₂(-111), with 2.3 terminal OH, 2.3 bridging OH and 2.3 H₂O per nm²: M(NMe₂)₄ binds at O–H and loses NMe₂ as HNMe₂", "what_changes": "the central atom M", "here": "Zr"}, {"series": "on hydroxylated monoclinic HfO₂(-111), with 2.3 terminal OH, 2.3 bridging OH and 2.3 H₂O per nm²: ZrL₄ binds at O–H and loses L as HL", "what_changes": "the ligand L", "here": "NMe₂"}, {"series": "on hydroxylated monoclinic HfO₂(-111), with 2.3 terminal OH, 2.3 bridging OH and 2.3 H₂O per nm²: a precursor of Zr binds at O–H and loses NMe₂ as HNMe₂", "what_changes": "the rest of the precursor", "here": "Zr(NMe₂)₄"}], "method": {"slab": "The slab was cut from the bulk crystal, with 3 trilayers, of which the lowest is held. Water was partly split on it, at places that were sought with the learned potential PET-MAD and ranked in r²SCAN+rVV10. Its back has the same ending, which is held too. The cell has r²SCAN+rVV10's own lattice constants. For this record DFT relaxed all but the 54 held atoms of the slab's 144 (Hf₃₆H₂₄O₈₄), in a periodic cell of 11.87 by 12.09 Å at 114° (1.31 nm²) that is 30 Å high.", "dft": "Plane-wave PAW DFT in our DFT code, with a cutoff of 540 eV (around which the plane waves fade out), the Γ point alone, Gaussian smearing of 0.01 eV and a dipole correction. Each gas is one molecule in a box, at the same cutoff. Structures were converged on r²SCAN+rVV10's own forces, to 0.03 eV/Å unless a doubt says otherwise, by our optimiser, in which a learned potential only chooses the next point. Each energy is then a single point with a search for lower electronic states, magnetic ones included. The values in HSE06-D3(BJ), rev-vdW-DF2, RPBE and ωB97M-V are such single points on r²SCAN+rVV10's structures, and not those methods' own minima or saddles. RPBE has no dispersion term, so can put a state that dispersion binds, as it does a large adsorbed molecule, far too high.", "search": "Paths were searched with the potential PET-MAD (PET-MAD-S 1.6, learned from r²SCAN without spin), with D3(BJ) added. From 30 choices of reacting atoms it relaxed 224 poses with the bonds half made, tried to climb from 32 of them to saddles, and drove the bonds from 20 other starts, and found 28 paths, repeats included. The choices were of these sorts: at an OH₂ bonded to one Hf, with that group's own hydrogen; at an OH bonded to one Hf, with that group's own hydrogen; at an OH bonded to two Hf, with that group's own hydrogen; at an OH₂ bonded to one Hf, with the proton of a neighbour, an OH bonded to one Hf; at an OH bonded to two Hf, with the proton of a neighbour, an OH bonded to one Hf; at an OH₂ bonded to one Hf, with the proton of a neighbour, an OH bonded to two Hf; at an OH bonded to one Hf, with the proton of a neighbour, an OH₂ bonded to one Hf; at an OH bonded to one Hf, with the proton of a neighbour, an OH bonded to two Hf; and 5 more. A second learned potential made 185 further searches for saddles and relaxed 200 poses of the adsorbed gas. The path that is given began as the second potential's proposal. 5 of the lowest paths were then tried in DFT. The record gives one that runs downhill from the gas if there is one, and otherwise the lowest, preferring those without side reactions. Each saddle has a negative curvature in DFT, and was followed down on both sides. A lower path, or another reaction altogether, may exist. Any barrier between the gas and the path's start wasn't searched for in DFT. For the product, DFT also began from a like step's form, with this step's elements put in and relaxed on a learned potential.", "zero_point_terms": "They are harmonic, from the vibrations of 20 atoms at and around the reacting bonds, with all the others held. Each is for r²SCAN+rVV10's own states, and needn't suit a method whose value is between others. None is given for a value whose free molecule isn't wholly among those atoms.", "warnings": "The optimiser's points go through the program's interface for dynamics, which can warn of a trajectory's energy whenever the search jumps to an unrelated structure. A real change of electronic state at a given structure shows against its single point, and is then listed as a doubt."}, "known_errors": ["This sort of step missed our check against measurements. Against 4 measured apparent activation energies, of silanes with silica's OH and of water with Al–CH₃, with zero-point terms added, r²SCAN+rVV10 was off by 0.27 eV on average (31% of their mean size), and too low in 2. On the same structures the error was 0.26 eV (30%) in HSE06-D3(BJ), 0.28 eV (33%) in rev-vdW-DF2, 0.48 eV (56%) in RPBE. Of 5 differences over 0.3 eV between those cases, r²SCAN+rVV10 had the right sign in 3, and was off by 0.45 eV (55%) on average. One reference was measured in supercritical CO₂, and one is our slope through two measured rates. No barrier of a metal precursor, or on a nitride, was checked. As a rough test of energies, one molecule's ligand exchanges in r²SCAN+rVV10 released this share of a whole cycle's measured heat, which includes the film's condensation: 72% for Al₂O₃.", "In 97 random steps of this kind, searched with one potential, a second search with twice the tries found a path more than 0.1 eV lower, or one with no barrier, in 16, where barriers averaged 0.9 eV. Three slower ones hadn't ended, and neither search can find a mechanism that wasn't among its routes.", "On our structures, mostly of non-metals, VASP's single points repeated 133 of r²SCAN+rVV10's barriers to 0.008 eV on average (1% of their mean size), and 159 reaction energies to 0.012 eV (1%). A finer k-mesh moved such values by under 0.01 eV on average (under 1%), and by 0.17 eV at most.", "Energies are electronic ones, extrapolated to no smearing, with no zero-point, thermal or entropy terms and no spin–orbit coupling. They hold for this slab and coverage, and the slab's size wasn't varied for this case."], "doubts": ["Some of these results are doubtful; see the notes after them."], "reacting_bonds": {"site_and_mechanism": "at an OH₂ bonded to one Hf, with the proton of a neighbour, an OH bonded to one Hf", "bonds_to_form": ["H144–N147", "Zr145–O133"], "bonds_to_break": ["O132–H144"], "bonds_free_to_break_or_stay": ["Zr145–N147"]}, "outcome": "One saddle was found on the path.", "values": [{"quantity": "barrier", "definition": "The energy of the saddle less that of the adsorbed complex. The path itself starts 0.14 eV above the latter, and no barrier between those two was calculated. In RPBE, another of the path's saddles or minima gives a larger value, which is the one given.", "eV": {"r²SCAN+rVV10": 0.14, "HSE06-D3(BJ)": 0.2, "rev-vdW-DF2": 0.04, "RPBE": 0.04, "ωB97M-V": 0.23}, "agreement": "The slab's 4 methods with dispersion span 0.19 eV, or 136% of r²SCAN+rVV10's value.", "zero_point_term_to_add_eV": {"r²SCAN+rVV10": -0.08}}, {"quantity": "saddle's energy from the gas", "definition": "The energy of the saddle less that of the reactants apart. It's negative where the saddle lies below the gas's level.", "eV": {"r²SCAN+rVV10": -1.64, "HSE06-D3(BJ)": -1.61, "rev-vdW-DF2": -1.12, "RPBE": 1.41, "ωB97M-V": -1.66}, "agreement": "The slab's 4 methods with dispersion agree on the sign, and span 0.54 eV, or 33% of r²SCAN+rVV10's value. RPBE, without dispersion, has the opposite sign to r²SCAN+rVV10."}, {"quantity": "reverse barrier", "definition": "The energy of the saddle less that of the path's end.", "eV": {"r²SCAN+rVV10": 0.23, "HSE06-D3(BJ)": 0.18, "rev-vdW-DF2": 0.21, "RPBE": 0.05, "ωB97M-V": 0.36}, "agreement": "The slab's 4 methods with dispersion span 0.18 eV, or 78% of r²SCAN+rVV10's value.", "zero_point_term_to_add_eV": {"r²SCAN+rVV10": -0.13}}, {"quantity": "largest rise", "definition": "Each method's own largest rise from one state to a later one, between the reactants and the products, among the states that it calculated. In r²SCAN+rVV10 it's from the adsorbed complex to the saddle.", "eV": {"r²SCAN+rVV10": 0.14, "HSE06-D3(BJ)": 0.2, "rev-vdW-DF2": 0.04, "RPBE": 2.03, "ωB97M-V": 0.23}, "agreement": "The slab's 4 methods with dispersion span 0.19 eV, or 136% of r²SCAN+rVV10's value.", "zero_point_term_to_add_eV": {"r²SCAN+rVV10": -0.08}}, {"quantity": "adsorption energy", "definition": "The energy of the adsorbed complex less that of the reactants apart. It's negative where the gas binds, before it reacts. Places near the reacting sites were searched, and DFT also began from the lowest pose of a separate search over the whole face.", "eV": {"r²SCAN+rVV10": -1.79, "HSE06-D3(BJ)": -1.81, "rev-vdW-DF2": -1.16, "RPBE": 2.03, "ωB97M-V": -1.89}, "agreement": "The slab's 4 methods with dispersion agree on the sign, and span 0.73 eV, or 41% of r²SCAN+rVV10's value. RPBE, without dispersion, has the opposite sign to r²SCAN+rVV10."}, {"quantity": "reaction energy", "definition": "The energy of the products apart less that of the reactants apart. It's negative where the step releases energy. The surface after was relaxed from this path's end, and may not be in its lowest form.", "eV": {"r²SCAN+rVV10": -2.0, "HSE06-D3(BJ)": -2.04, "rev-vdW-DF2": -1.48, "RPBE": 0.65, "ωB97M-V": -2.21}, "agreement": "The slab's 4 methods with dispersion agree on the sign, and span 0.73 eV, or 36% of r²SCAN+rVV10's value. RPBE, without dispersion, has the opposite sign to r²SCAN+rVV10."}, {"quantity": "reaction energy to the lowest product found", "definition": "The same equation's energy, to the lowest product found, which DFT relaxed from a form that this or a like step had reached. This case's series take this value. In it O120 is bonded to Hf112, Zr145, Hf117 and Hf105; O126 is bonded to H129, Hf101, Hf117 and Zr145; O134 is bonded to H138, Zr145 and Hf112; Zr145 is bonded to O134, N174, N156, O120, N165 and O126.", "eV": {"r²SCAN+rVV10": -2.94, "HSE06-D3(BJ)": -3.06, "rev-vdW-DF2": -2.41, "RPBE": -0.25, "ωB97M-V": -3.14}, "agreement": "The slab's 4 methods with dispersion agree on the sign, and span 0.73 eV, or 25% of r²SCAN+rVV10's value. RPBE, without dispersion, has the same sign as r²SCAN+rVV10."}, {"quantity": "reaction energy before anything leaves", "definition": "The energy of the path's end less that of the reactants apart.", "eV": {"r²SCAN+rVV10": -1.88, "HSE06-D3(BJ)": -1.79, "rev-vdW-DF2": -1.32, "RPBE": 1.35, "ωB97M-V": -2.02}, "agreement": "The slab's 4 methods with dispersion agree on the sign, and span 0.70 eV, or 37% of r²SCAN+rVV10's value. RPBE, without dispersion, has the opposite sign to r²SCAN+rVV10."}, {"quantity": "desorption energy of what leaves", "definition": "The energy of the products apart less that of the path's end. It includes the surface's relaxation afterwards, and no barrier to it was searched for.", "eV": {"r²SCAN+rVV10": -0.12, "HSE06-D3(BJ)": -0.25, "rev-vdW-DF2": -0.15, "RPBE": -0.7, "ωB97M-V": -0.19}, "agreement": "The slab's 4 methods with dispersion agree on the sign, and span 0.13 eV, or 108% of r²SCAN+rVV10's value. RPBE, without dispersion, has the same sign as r²SCAN+rVV10.", "zero_point_term_to_add_eV": {"r²SCAN+rVV10": -0.1}}], "rate_constants": {"about": "log₁₀ of rates in s⁻¹ over one saddle at one site, by harmonic transition-state theory. Each takes its method's energies, and r²SCAN+rVV10's quantum vibrations of the atoms that the zero-point terms cover, with those under 50 cm⁻¹ raised to that. The spread is that of the methods with dispersion. It isn't the whole error, since tunnelling, other paths, anharmonic motion and the other atoms' entropy are left out. None is given where a barrier is too low for the theory, or from a molecule that the method binds by under 3kT. They haven't been checked against measurements, and aren't rates of growth or etching.", "tables": [{"of": "From the adsorbed complex over the saddle. The molecule can desorb instead, so this doesn't rank gases by how readily they react. In RPBE another saddle or minimum gives a larger rise, so there the step is probably slower.", "rates": [{"celsius": 100, "log10_per_second": {"r²SCAN+rVV10": null, "HSE06-D3(BJ)": 11.4, "rev-vdW-DF2": null, "RPBE": null, "ωB97M-V": 11.0}}, {"celsius": 200, "log10_per_second": {"r²SCAN+rVV10": null, "HSE06-D3(BJ)": 11.8, "rev-vdW-DF2": null, "RPBE": null, "ωB97M-V": 11.5}}, {"celsius": 300, "log10_per_second": {"r²SCAN+rVV10": null, "HSE06-D3(BJ)": 12.0, "rev-vdW-DF2": null, "RPBE": null, "ωB97M-V": 11.8}}, {"celsius": 400, "log10_per_second": {"r²SCAN+rVV10": null, "HSE06-D3(BJ)": 12.2, "rev-vdW-DF2": null, "RPBE": null, "ωB97M-V": 12.0}}]}]}, "states": {"about": "All of these are r²SCAN+rVV10's, unless a key names another method. An atom's number is its place in the cell, and a bonded neighbour is any atom within about 1.3 times the sum of the covalent radii, which at a saddle can be a mere contact. Energies count from the surface before the step, with any arriving gas far away. An imaginary wavenumber is from DFT's curvature along a direction that the optimiser's model gave, so its size is a lower limit. Stiff vibrations are the harmonic ones above 1300 cm⁻¹, of the atoms around the reacting bonds alone. A slab's gap and edges are those of the whole thin slab at its k-points, surface states and underside included, so they aren't the material's own. Where a molecule has no bound empty level, its LUMO is a state of its box. The dipole is the whole cell's, and is positive where its positive end is on top.", "in_order": [{"state": "the surface before the step", "is": "a minimum", "lengths_Å": {"O132–H144": 0.96}, "stiff_vibrations_per_cm": [1668, 2905, 3741, 3832], "bonded_neighbours_Å": {"O132": "H144 0.96, Hf104 2.09", "O133": "H139 0.97, H136 1.01, Hf114 2.29", "H144": "O132 0.96"}, "bader_charges_e": {"O132": -1.27, "O133": -1.24, "H144": 0.57}, "gap_eV": {"r²SCAN+rVV10": 4.85, "HSE06-D3(BJ)": 5.89}, "band_edges_from_the_vacuum_eV": {"r²SCAN+rVV10": {"highest_filled": -6.57, "lowest_empty": -1.72}, "HSE06-D3(BJ)": {"highest_filled": -7.28, "lowest_empty": -1.39}}, "dipole_e_Å": 0.0}, {"state": "the arriving gas", "is": "a molecule of ZrC₈H₂₄N₄", "lengths_Å": {"Zr145–N147": 2.06}, "bonded_neighbours_Å": {"Zr145": "N174 2.06, N156 2.06, N165 2.06, N147 2.06", "N147": "C148 1.44, C146 1.45, Zr145 2.06"}, "bader_charges_e": {"Zr145": 2.36, "N147": -1.26}, "homo_lumo_gap_eV": {"r²SCAN+rVV10": 4.14, "HSE06-D3(BJ)": 4.75}}, {"state": "the adsorbed complex", "is": "a minimum off the path, the lowest that was found with the gas whole, which may lie at another site", "energy_eV": -1.79, "lengths_Å": {"Zr145–N147": 2.33, "Zr145–O132": 2.22, "N165–Hf115": 2.35}, "bonded_neighbours_Å": {"Hf115": "O109 2.02, O121 2.13, O92 2.14, O95 2.15, O125 2.18, O119 2.43, N165 2.35", "O132": "H144 0.97, Hf104 2.21, Zr145 2.22", "Zr145": "N174 2.09, N156 2.14, N165 2.33, N147 2.33, O132 2.22, O119 2.35", "N147": "C148 1.47, C146 1.47, Zr145 2.33", "N165": "C164 1.48, C166 1.48, Zr145 2.33, Hf115 2.35"}, "bader_charges_e": {"Hf115": 2.71, "O132": -1.29, "Zr145": 2.53, "N147": -1.22, "N165": -1.26, "sum over the atoms from the gas": 0.16}, "gap_eV": {"r²SCAN+rVV10": 3.0, "HSE06-D3(BJ)": 4.01}, "dipole_e_Å": 0.19, "other_bonds_since_the_reactants": "Hf115–N165, O119–Zr145 and O132–Zr145 formed"}, {"state": "the path's start", "is": "a minimum", "energy_eV": -1.65, "lengths_Å": {"H144–N147": 1.55, "Zr145–O133": 2.26, "O132–H144": 1.05, "Zr145–N147": 2.13}, "bonded_neighbours_Å": {"O132": "H136 0.97, H144 1.05, Hf104 2.25", "O133": "H139 0.96, Hf114 2.20, Zr145 2.26", "H144": "O132 1.05", "Zr145": "N156 2.07, N174 2.10, N147 2.13, N165 2.27, O133 2.26, C164 2.79", "N147": "C148 1.46, C146 1.46, Zr145 2.13"}, "bader_charges_e": {"O132": -1.26, "O133": -1.3, "H144": 0.6, "Zr145": 2.44, "N147": -1.25, "sum over the atoms from the gas": 0.13}, "gap_eV": {"r²SCAN+rVV10": 3.41, "HSE06-D3(BJ)": 4.28}, "dipole_e_Å": 0.35, "other_bonds_since_the_reactants": "Hf117–N165 and O132–H136 formed, and O133–H136 parted"}, {"state": "the saddle", "is": "a saddle", "energy_eV": -1.64, "lengths_Å": {"H144–N147": 1.4, "Zr145–O133": 2.24, "O132–H144": 1.11, "Zr145–N147": 2.16}, "angles_deg": {"O132–H144–N147": 175, "Zr145–N147–H144": 102, "N147–Zr145–O133": 94}, "imaginary_wavenumber_per_cm": 83, "bonded_neighbours_Å": {"O132": "H136 0.97, H144 1.11, Hf104 2.22", "O133": "H139 0.96, Hf114 2.20, Zr145 2.24", "H144": "O132 1.11", "Zr145": "N156 2.07, N174 2.10, N147 2.16, N165 2.26, O133 2.24, C164 2.79", "N147": "C148 1.46, C146 1.47, Zr145 2.16"}, "bader_charges_e": {"O132": -1.26, "O133": -1.3, "H144": 0.58, "Zr145": 2.45, "N147": -1.24}, "gap_eV": {"r²SCAN+rVV10": 3.48, "HSE06-D3(BJ)": 4.4}, "dipole_e_Å": 0.42, "other_bonds_since_the_reactants": "Hf117–N165 and O132–H136 formed, and O133–H136 parted"}, {"state": "the path's end", "is": "a minimum", "energy_eV": -1.88, "lengths_Å": {"H144–N147": 1.04, "Zr145–O133": 2.17, "O132–H144": 1.76, "Zr145–N147": 2.32}, "bonded_neighbours_Å": {"O132": "H136 0.97, Hf104 2.26, Hf115 2.38", "O133": "H139 0.96, Zr145 2.17, Hf114 2.23", "H144": "N147 1.04", "Zr145": "N156 2.06, N174 2.10, N165 2.21, N147 2.32, O133 2.17, C164 2.81", "N147": "H144 1.04, C146 1.48, C148 1.48, Zr145 2.32"}, "bader_charges_e": {"O132": -1.27, "O133": -1.29, "H144": 0.46, "Zr145": 2.46, "N147": -1.17}, "gap_eV": {"r²SCAN+rVV10": 3.49, "HSE06-D3(BJ)": 4.47}, "dipole_e_Å": 0.72, "other_bonds_since_the_reactants": "Hf115–O132, Hf117–N165 and O132–H136 formed, and O133–H136 parted"}, {"state": "the surface after the step", "is": "a minimum", "lengths_Å": {"Zr145–O133": 2.1}, "stiff_vibrations_per_cm": [3775, 3831], "bonded_neighbours_Å": {"O132": "H136 0.96, Hf104 2.18, Hf115 2.39", "O133": "H139 0.96, Zr145 2.10, Hf114 2.16", "Zr145": "N174 2.06, N156 2.09, N165 2.19, O133 2.10, O111 2.24"}, "bader_charges_e": {"O132": -1.27, "O133": -1.3, "Zr145": 2.48}, "gap_eV": {"r²SCAN+rVV10": 3.42, "HSE06-D3(BJ)": 4.4}, "band_edges_from_the_vacuum_eV": {"r²SCAN+rVV10": {"highest_filled": -5.03, "lowest_empty": -1.6}, "HSE06-D3(BJ)": {"highest_filled": -5.62, "lowest_empty": -1.23}}, "dipole_e_Å": 0.34, "other_bonds_since_the_reactants": "O111–Zr145, Hf115–O132, Hf117–N165 and O132–H136 formed, and O133–H136 parted"}, {"state": "the leaving gas", "is": "a molecule of C₂H₇N", "lengths_Å": {"H144–N147": 1.01}, "bonded_neighbours_Å": {"H144": "N147 1.01", "N147": "H144 1.01, C146 1.45, C148 1.45"}, "bader_charges_e": {"H144": 0.34, "N147": -1.03}, "homo_lumo_gap_eV": {"r²SCAN+rVV10": 5.14, "HSE06-D3(BJ)": 5.59}}]}, "structures": {"about": "Positions in Å of the reacting groups and the atoms that hold them, with the vacuum along +z. The slab is periodic in its plane, so two bonded atoms may be printed a cell apart. The minima and saddles are r²SCAN+rVV10's.", "the path's start": "Hf104 7.62 2.00 14.73; Hf114 4.49 3.27 15.02; Hf115 10.58 3.51 15.12; Hf117 4.33 -0.14 15.30; O132 7.76 2.94 16.77; O133 4.91 3.18 17.18; H136 6.99 3.54 16.75; H139 4.79 4.08 17.52; H144 7.53 2.37 17.62; Zr145 5.06 1.73 18.90; C146 7.90 2.52 19.84; N147 7.18 1.63 18.93; C148 7.94 0.41 18.67; H149 8.02 2.06 20.83; H150 8.90 2.77 19.45; H151 7.36 3.45 19.96; H152 8.68 0.55 17.87; H153 7.29 -0.43 18.39; H154 8.50 0.08 19.56; C155 3.09 4.13 19.48; N156 4.24 3.36 19.88; C157 4.73 3.80 21.17; H158 3.33 5.20 19.34; H159 2.67 3.76 18.55; H160 2.29 4.10 20.24; H161 5.53 3.14 21.52; H162 3.93 3.78 21.93; H163 5.12 4.82 21.13; C164 2.62 0.67 18.03; N165 3.96 0.13 17.72; C166 4.08 -1.17 18.40; H167 2.54 1.71 17.70; H168 2.41 0.61 19.11; H169 1.82 0.12 17.52; H170 5.12 -1.48 18.48; H171 3.67 -1.14 19.41; H172 3.56 -1.95 17.83; C173 5.72 -0.36 21.19; N174 4.84 0.67 20.70; C175 3.70 0.79 21.59; H176 6.58 -0.50 20.55; H177 6.09 -0.12 22.20; H178 5.21 -1.34 21.27; H179 3.04 1.60 21.27; H180 3.12 -0.14 21.63; H181 4.03 1.01 22.62", "the saddle": "Hf104 7.62 2.00 14.74; Hf114 4.49 3.27 15.02; Hf115 10.58 3.51 15.12; Hf117 4.32 -0.14 15.30; O132 7.79 2.96 16.73; O133 4.90 3.20 17.18; H136 7.07 3.61 16.72; H139 4.78 4.10 17.51; H144 7.51 2.39 17.64; Zr145 5.05 1.73 18.86; C146 7.78 2.72 19.80; N147 7.21 1.74 18.86; C148 8.13 0.61 18.71; H149 7.85 2.30 20.81; H150 8.77 3.04 19.47; H151 7.15 3.61 19.84; H152 8.99 0.88 18.09; H153 7.64 -0.25 18.23; H154 8.51 0.26 19.68; C155 3.00 4.04 19.47; N156 4.17 3.30 19.88; C157 4.65 3.77 21.16; H158 3.23 5.11 19.34; H159 2.60 3.67 18.53; H160 2.19 3.98 20.22; H161 5.46 3.13 21.53; H162 3.86 3.77 21.92; H163 5.04 4.80 21.10; C164 2.62 0.65 18.03; N165 3.96 0.12 17.71; C166 4.08 -1.19 18.39; H167 2.52 1.68 17.68; H168 2.42 0.61 19.12; H169 1.81 0.08 17.55; H170 5.13 -1.49 18.46; H171 3.68 -1.15 19.40; H172 3.55 -1.96 17.82; C173 5.84 -0.42 21.03; N174 4.93 0.64 20.65; C175 3.87 0.73 21.64; H176 6.60 -0.59 20.28; H177 6.35 -0.19 21.98; H178 5.31 -1.38 21.18; H179 3.17 1.52 21.38; H180 3.31 -0.21 21.71; H181 4.28 0.93 22.64", "the path's end": "Hf104 7.67 2.02 14.74; Hf114 4.52 3.28 15.03; Hf115 10.49 3.50 15.21; Hf117 4.33 -0.15 15.28; O132 8.51 3.15 16.50; O133 4.94 3.26 17.22; H136 8.15 4.02 16.74; H139 4.91 4.19 17.47; H144 7.44 2.40 17.68; Zr145 4.99 1.68 18.70; C146 7.59 3.03 19.57; N147 7.29 1.95 18.60; C148 8.38 0.95 18.63; H149 7.56 2.63 20.58; H150 8.58 3.45 19.36; H151 6.85 3.83 19.48; H152 9.30 1.43 18.28; H153 8.17 0.12 17.96; H154 8.51 0.57 19.64; C155 2.83 3.79 19.45; N156 3.99 3.04 19.88; C157 4.53 3.61 21.10; H158 3.07 4.86 19.33; H159 2.45 3.44 18.49; H160 2.01 3.74 20.18; H161 5.38 3.03 21.46; H162 3.77 3.63 21.90; H163 4.85 4.65 20.95; C164 2.51 0.58 17.99; N165 3.86 0.06 17.71; C166 3.99 -1.24 18.38; H167 2.39 1.60 17.63; H168 2.28 0.54 19.07; H169 1.73 -0.01 17.49; H170 5.02 -1.56 18.39; H171 3.63 -1.19 19.41; H172 3.43 -2.00 17.83; C173 6.25 -0.55 20.53; N174 5.28 0.52 20.43; C175 4.48 0.52 21.64; H176 6.77 -0.72 19.59; H177 7.01 -0.36 21.31; H178 5.76 -1.50 20.79; H179 3.67 1.25 21.57; H180 4.02 -0.47 21.80; H181 5.08 0.73 22.54"}, "notes_on_the_results": {"doubts": ["What leaves is still bonded at the path's end (Zr145–N147), yet its leaving costs little or nothing. The surface's rearrangement afterwards probably hides that cost, so the desorption energy and the largest rise may be far too low.", "By the path's start, O133–H136 parted too. The equation doesn't show that, and the energies include it.", "One of the potential's lowest adsorbed complexes reacted as DFT relaxed it, by this step or another, so there may be a way with no barrier, or a deeper well before the saddle."]}, "run_times": ["search for the step's paths with the learned potential PET-MAD and D3(BJ) (181 atoms): 9,078 s on 16 vCPUs (AMD EPYC).", "first guesses at the step's saddles with the learned potential PET-MAD and D3(BJ) (181 atoms): 1,030 s on 16 vCPUs (AMD EPYC).", "searches for saddles and their ends with a learned potential, and not DFT, 3 runs (181 atoms): 33 to 274 s each on one shared H100.", "turning groups about their bonds, with no energies: 5 s on 4 vCPUs (AMD EPYC).", "relaxations with a learned potential, and not DFT, 2 runs (171 to 181 atoms): 44 to 69 s each on one shared H100.", "checks of the proposed structures with the learned potential PET-MAD and D3(BJ), 2 runs (181 atoms): 124 to 802 s each on 8 vCPUs (AMD EPYC).", "r²SCAN+rVV10 relaxation in our DFT code, with the learned potential PET-MAD choosing the steps, 14 runs (144 to 181 atoms): 95 to 417 s each on 16 vCPUs (AMD EPYC, AMD EPYC 9755, Intel Xeon, Intel Xeon 6975P-C).", "r²SCAN+rVV10 single point in our DFT code, with a search for lower electronic states, 17 runs (144 to 181 atoms): 119 to 675 s each on 16 vCPUs (AMD EPYC, AMD EPYC 9755, Intel Xeon, Intel Xeon 6975P-C, Intel Xeon Platinum 8375C).", "r²SCAN+rVV10 relaxation of a molecule in our DFT code, with the learned potential PET-MAD choosing the steps (37 atoms): 56 s on 16 vCPUs (AMD EPYC).", "r²SCAN+rVV10 single point of a molecule in our DFT code, with a search for lower electronic states (37 atoms): 48 s on 16 vCPUs (AMD EPYC).", "r²SCAN+rVV10 search for saddles and their ends in our DFT code, with the learned potential PET-MAD choosing the steps (181 atoms): 2,498 s on 16 vCPUs (AMD EPYC).", "search for the lowest product with the learned potential PET-MAD and D3(BJ) (181 atoms): 1,080 s on 16 vCPUs (AMD EPYC).", "relaxations with the learned potential PET-MAD and D3(BJ) (171 atoms): 195 s on 16 vCPUs (Intel Xeon).", "r²SCAN+rVV10 relaxation of a molecule in our DFT code, with the learned potential PET-MAD choosing the steps, 2 runs (10 atoms): 17 to 42 s each on 8 vCPUs (AMD EPYC, Intel Xeon).", "r²SCAN+rVV10 single point of a molecule in our DFT code, with a search for lower electronic states, 2 runs (10 atoms): 19 to 38 s each on 8 vCPUs (AMD EPYC, Intel Xeon).", "rev-vdW-DF2 single point in our DFT code, with a search for lower electronic states, 2 runs (144 to 171 atoms): 75 to 144 s each on 16 vCPUs (AMD EPYC 9755, Intel Xeon).", "RPBE single point in our DFT code, with a search for lower electronic states, 2 runs (144 to 171 atoms): 127 to 157 s each on 16 vCPUs (AMD EPYC 9755, Intel Xeon).", "HSE06-D3(BJ) single point in our DFT code, with a search for lower electronic states, 2 runs (144 to 171 atoms): 21 to 24 s each on one H100.", "ωB97M-V single point in our DFT code, with a search for lower electronic states, 2 runs (144 to 171 atoms): 55 to 58 s each on one H100.", "rev-vdW-DF2 single point of a molecule in our DFT code, with a search for lower electronic states (37 atoms): 21 s on 16 vCPUs (AMD EPYC).", "RPBE single point of a molecule in our DFT code, with a search for lower electronic states (37 atoms): 14 s on 16 vCPUs (AMD EPYC).", "HSE06-D3(BJ) single point of a molecule in our DFT code, with a search for lower electronic states (37 atoms): 14 s on one H200.", "ωB97M-V single point of a molecule in our DFT code, with a search for lower electronic states (37 atoms): 23 s on one H200.", "rev-vdW-DF2 single point of a molecule in our DFT code, with a search for lower electronic states (10 atoms): 28 s on 8 vCPUs (AMD EPYC 9755).", "RPBE single point of a molecule in our DFT code, with a search for lower electronic states (10 atoms): 9 s on 8 vCPUs (AMD EPYC).", "HSE06-D3(BJ) single point of a molecule in our DFT code, with a search for lower electronic states (10 atoms): 33 s on 8 vCPUs (AMD EPYC 9755).", "ωB97M-V single point of a molecule in our DFT code, with a search for lower electronic states (10 atoms): 48 s on 8 vCPUs (AMD EPYC).", "rev-vdW-DF2 single points on 5 structures in our DFT code, with a search for lower electronic states (181 atoms): 752 s on 16 vCPUs (AMD EPYC 9755).", "RPBE single points on 5 structures in our DFT code, with a search for lower electronic states (181 atoms): 673 s on 16 vCPUs (AMD EPYC 9755).", "HSE06-D3(BJ) single points on 5 structures in our DFT code, with a search for lower electronic states (181 atoms): 122 s on one H100.", "ωB97M-V single points on 5 structures in our DFT code, with a search for lower electronic states (181 atoms): 281 s on one H100.", "r²SCAN+rVV10 force constants by finite differences in our DFT code, 7 runs (37 to 181 atoms): 499 to 3,390 s each on 16 vCPUs (AMD EPYC, AMD EPYC 9755, Intel Xeon 6975P-C).", "r²SCAN+rVV10 force constants by finite differences in our DFT code (10 atoms): 169 s on 8 vCPUs (AMD EPYC).", "search for paths from the adsorbed complex with the learned potential PET-MAD and D3(BJ) (181 atoms): 6,867 s on 8 vCPUs (AMD EPYC 9755)."]}